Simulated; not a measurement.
{"formula": "Y3Al5O12", "space_group": "Ia-3d", "property": "point defect", "of": {"defect": "interstitial Al"}, "method": {"name": "r²SCAN supercell at one k-point, searched from several starting structures in PBEsol, corrected for its size, and set against HSE06's band edges, with the energies of the states that are stable or nearly so from a larger supercell of 160 atoms", "program": "VASP 6.6.1, with our DFT code for the band edges and the permittivity, and pydefect 0.10.1 for the correction", "known_error": "This sort of defect wasn't checked systematically, but donors' levels deeper than 0.1 eV were 0.4 eV from measured ones on average, and anion vacancies' 0.6 eV; formation energies were 0.5 eV off for Schottky and Frenkel pairs, nearly all in halides, and a like calculation of neutral oxygen vacancies was 0.8 eV off; those tests had no larger supercell."}, "notes": ["The remaining notes are on the crystal's structure and ground state.", "The gap in r²SCAN is typically 20 to 30% too narrow, by our tests."], "caution": "Some of these results are doubtful; see the notes after them.", "values": {"host_band_gap_eV": 6.25, "stable_charges": [3, 2, 1, 0], "further_charges_may_be_stable": true, "transition_levels": [{"charges": "+3/+2", "above_valence_band_eV": 5.07, "below_conduction_band_eV": 1.18}, {"charges": "+2/+1", "above_valence_band_eV": 5.38, "below_conduction_band_eV": 0.88}, {"charges": "+1/0", "above_valence_band_eV": null, "below_conduction_band_eV": null}], "formation_energy_with_fermi_level_at_valence_band_top_eV": {"+3": -8.49, "+2": -3.42, "+1": 1.96, "0": null}, "formation_energy_with_fermi_level_in_mid_gap_eV": 0.9, "growth_for_these_energies": {"favours_the_defect": "most", "chemical_potentials_from_elements_at_0_K_eV": {"Al": -0.02}, "in_equilibrium_with": ["solid Al₂O₃ from the Materials Project", "solid YAl₃ from the Materials Project"]}, "opposite_growth": {"chemical_potentials_from_elements_at_0_K_eV": {"Al": -6.83}, "in_equilibrium_with": ["O₂ gas at 1000 K and 1 bar", "solid YAlO₃ from the Materials Project"], "adds_to_formation_energy_eV": 6.82}, "unpaired_electrons": {"+3": 0, "+2": 1, "+1": 0}, "capture_of_a_carrier": {"charge_before": 2, "captures": "hole", "zero_phonon_line_eV": 5.07, "relaxation_energy_eV": 2.14, "mean_phonon_energy_meV": 57, "huang_rhys_factor": 37.8, "classical_barrier_to_nonradiative_capture_eV": 1.0, "emission_peak_if_radiative_eV": 2.93, "emission_width_at_300_K_eV": 0.92}}, "structure": {"cell": {"a": 12.01}, "sites": [["Y", "24c", 0.125, 0, 0.25], ["Al", "16a", 0, 0, 0], ["Al", "24d", 0.375, 0, 0.25], ["O", "96h", 0.0307, 0.0504, 0.6489]], "relaxed_in": "r²SCAN", "starting_structure": "a measured one from the Crystallography Open Database"}, "ground_state": {"method": "r²SCAN", "program": "our DFT code", "energy_above_hull_meV_per_atom": 0, "magnetic_order": "none"}, "notes_on_the_results": {"notes": ["Charges from +3 to +1 were calculated, in a supercell of 80 atoms whose images lie 10.4 Å apart. There, at one mean-value k-point, away from Γ, VASP relaxed 13 defect structures with PBEsol, and then, with r²SCAN, the best at each charge that the defect held. A relaxation stops, often at its first step in the second functional, once it is predicted to gain under 4 meV more in the first or 8 meV in the second, and that gain is counted. One that runs out of steps may have up to 50 meV left. The size correction (after Kumagai and Oba) uses a static permittivity of 11.1.", "Aligned by the mean electrostatic potential, HSE06's valence-band top lies 0.84 eV below r²SCAN's, and its conduction-band bottom 0.31 eV above r²SCAN's, whose gap is 5.11 eV with the supercell's settings. Unless it is said below, a deep level stays put while those edges move, so its depth changes by that edge's shift.", "With r²SCAN, VASP also relaxed the states that are stable or nearly so in a larger supercell, of 160 atoms whose images lie 12.0 Å apart, and corrected them likewise. That changed their energies by −0.12 eV at +3, −0.19 eV at +2 and −0.06 eV at +1. The results include those changes, while the structures, the relaxation that follows a capture and any other state's energy are the first cell's. Counting from the valence-band top, the first cell alone gave (+3/+2) at 5.14 eV; (+2/+1) at 5.25 eV; (+1/0) not settled. A still larger cell might move (+2/+1) and the formation energy by up to as much again, either way.", "The level (+1/0) isn't settled: at a charge of 0, its electron might trap itself in so polar a crystal, and no distortion that would trap it was calculated. It isn't known whether the defect can turn negative.", "At a charge of +3, it has 4 O at 1.69 to 1.82 Å, and one Al atom has moved 1.2 Å away from it. At a charge of +2, with one unpaired electron and 55% of the atoms' spin on one Y, it has 4 O at 1.78 to 1.94 Å, and one Al atom has moved 0.7 Å away from it. At a charge of +1, it has 3 O at 1.77 to 1.88 Å, and one Al atom has moved 0.9 Å away from it.", "From its element at 0 K, whatever else that would form, it costs 0.02 eV less.", "At a charge of +2 the defect can capture a hole from the valence-band top, which frees 5.07 eV. The atoms then move, by 5.8 amu^½ Å in mass-weighted distance, and give 2.14 eV to phonons, so the emission peaks at 2.93 eV. Of that relaxation, 0.50 eV is the correction for the cell's size, mostly for the ions' polarisation beyond it. The motion and its forces are only those within the cell. By the forces that set off that motion, the phonons' mean energy is 57 meV, and so the Huang–Rhys factor is 38. That makes the band 0.82 eV wide at half its height in the cold, and 0.92 eV at 300 K. The two states' parabolas cross 1.0 eV up, which is the classical barrier to capture without light. Any error in HSE06's gap passes into these energies. Stiff modes rule the phonons' mean energy, so the Huang–Rhys factor is a lower bound. The hole is taken from its band's edge, though by this method it first traps itself in this crystal, by 0.69 eV, which would lower the zero-phonon line by as much. In our tests in GaN, this method's emission peaks were 0.15 to 0.9 eV too low.", "These further numbers aren't settled. With a calculated band mass of 1.1 free-electron masses, a hydrogen-like model would bind the electron at a charge of 0 by roughly 0.12 eV.", "These numbers aren't settled, and are only for information. With the Fermi level at the valence-band top, the formation energy came out at 8.10 eV or less at a charge of 0. A bound isn't a run's energy, but that of the next charge with a weakly bound carrier added.", "O₂ is taken as no richer than at 1000 K and 1 bar, and all else is at 0 K. With the Fermi level less than 2.83 eV above the valence-band top its energy is below zero, so it would form until it had pushed the Fermi level back.", "The size correction reaches 2.1 eV in the first supercell, so the energy at a charge of +3 is less sure. Each charge's spin was chosen in PBEsol, at a k-point that splits degenerate levels, so a higher one may be the true one. Only its likeliest places were calculated, so a lower one may have been missed. Only the nearest neighbours are listed, so longer bonds may be left out. HSE06 often makes so wide a gap too narrow, by a few tenths of an eV or, in the widest, by over 2 eV, so levels may lie further from one edge or both than is given, and one just inside the true gap may be missed. The edges' error also passes into the formation energies of charged states, and of those with a shallow or localised carrier."]}, "run_times": {"this_property": ["Our DFT code, r²SCAN single point (80 atoms, 3×3×3 k-mesh): 9 s on 16 vCPUs (AMD EPYC).", "Our DFT code, HSE06 single point with band energies (80 atoms, 2×2×2 k-mesh, bands at 1 k-point): 2.5 min on 32 vCPUs (AMD EPYC).", "Our DFT code, r²SCAN single point with band energies (80 atoms, 3×3×3 k-mesh, bands at 4 k-points): 14 s on 16 vCPUs (AMD EPYC).", "Our DFT code, r²SCAN DFPT Γ-point phonons, permittivity and Born charges with their ground state (80 atoms, 3×3×3 k-mesh, further k-points of its own for the field's response): 4.8 min on 16 vCPUs (AMD EPYC).", "pydefect, finite-size charge corrections, 21 runs: 2 to 3 s each on 4 vCPUs, summing to 43 s.", "Its runs, timed or not, include those on the perfect crystal, and any on an element, but not those behind its hull of competing phases."]}}